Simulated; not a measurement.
{"formula": "LiNbO3", "space_group": "R-3c", "property": "point defect", "of": {"defect": "O vacancy"}, "method": {"name": "r²SCAN supercell at one k-point, searched from several starting structures in PBEsol, corrected for its size, and set against HSE06's band edges", "program": "VASP 6.6.1, with our DFT code for the band edges and the permittivity, and pydefect 0.10.1 for the correction", "known_error": "Seven anion vacancies' levels were 0.6 eV from measured ones on average; formation energies were 0.5 eV off for Schottky and Frenkel pairs, nearly all in halides, and a like calculation of neutral oxygen vacancies was 0.8 eV off."}, "notes": ["The remaining notes are on the crystal's structure and ground state.", "The gap in r²SCAN is typically 20 to 30% too narrow, by our tests."], "caution": "Some of these results are doubtful; see the notes after them.", "structure": {"cell": {"a": 5.185, "c": 13.688}, "sites": [["Li", "6a", 0, 0, 0.25], ["Nb", "6b", 0, 0, 0], ["O", "18e", 0.3784, 0, 0.25]], "relaxed_in": "r²SCAN", "starting_structure": "a calculated one from the Materials Project"}, "values": {"stable_charges": null, "transition_levels": null, "formation_energy_with_fermi_level_at_valence_band_top_eV": null, "formation_energy_with_fermi_level_in_mid_gap_eV": null}, "ground_state": {"method": "r²SCAN", "program": "our DFT code", "energy_above_hull_meV_per_atom": 32, "magnetic_order": "none"}, "notes_on_the_results": {"notes": ["By its imaginary polar vibration the perfect crystal would distort at 0 K, and these numbers are for the undistorted form.", "Charges from +2 to 0 were calculated, in a supercell of 80 atoms whose images lie 10.4 Å apart. There, at one mean-value k-point, away from Γ, VASP relaxed three defect structures with PBEsol, and then, with r²SCAN, the best at each charge that the defect held. A relaxation stops, often at its first step in the second functional, once it is predicted to gain under 4 meV more in the first or 8 meV in the second, and that gain is counted. One that runs out of steps may have up to 50 meV left. The size correction (after Kumagai and Oba) uses a static permittivity taken as over 200. In our DFT code's perturbation theory with r²SCAN a polar vibration is imaginary, at 217i cm⁻¹, so the crystal has no static permittivity of its own, and that vibration is taken as real and very soft.", "In our DFT code's perturbation theory with r²SCAN a polar vibration at Γ is imaginary, at 217i cm⁻¹, so the crystal would distort, unless zero-point motion or heat holds it. The numbers below are for its undistorted form, and may include some of that distortion's gain. Any correction for the cell's size uses a stand-in for its permittivity. So they are printed only as calculated, and, whatever is said below, none counts as a value.", "The band edges are HSE06's, by our DFT code, 3.9 eV apart. Aligned by the mean electrostatic potential, HSE06's valence-band top lies 0.71 eV below r²SCAN's, and its conduction-band bottom 0.31 eV above r²SCAN's, whose gap is 2.92 eV with the supercell's settings. Unless it is said below, a deep level stays put while those edges move, so its depth changes by that edge's shift.", "The defect's levels aren't settled, since at a charge of +2 the whole cell rearranged. Started from the same rearrangement, the perfect supercell falls by 1.97 eV in PBEsol, so at the search's rough settings the crystal itself isn't stable.", "These further numbers aren't settled. A state at a charge of +2 isn't counted, since the whole cell rearranged. r²SCAN has only that state, and so no level. The formation energy in mid-gap is then −3.28 eV, under the conditions of growth that favour the defect most.", "The remaining notes are on the crystal's structure and ground state.", "The crystal lies 32 meV per atom above another structure of this formula, a measured one (COD 2101175) in space group R3c."]}, "run_times": {"this_property": ["Our DFT code, r²SCAN single point (10 atoms, 108 k-points): 4 s on 4 vCPUs (AMD EPYC).", "Our DFT code, HSE06 single point with band energies (10 atoms, 108 k-points, bands at 2 k-points): 29 s on 16 vCPUs (AMD EPYC).", "Our DFT code, r²SCAN single point with band energies (10 atoms, 6×6×6 k-mesh, bands at 4 k-points): 6 s on 4 vCPUs (AMD EPYC).", "Our DFT code, r²SCAN DFPT Γ-point phonons, permittivity and Born charges with their ground state (10 atoms, 108 k-points, further k-points of its own for the field's response): 16 s on 16 vCPUs (AMD EPYC).", "pydefect, finite-size charge corrections, 2 runs: 2 to 3 s each on 4 vCPUs (AMD EPYC).", "Its runs, timed or not, include those on the perfect crystal, and any on an element, but not those behind its hull of competing phases."]}}